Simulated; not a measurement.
{"formula": "Ba4BiInO8", "space_group": "Cmmm", "property": "dielectric response", "method": {"name": "r²SCAN perturbation theory, at 0 K", "program": "dft", "known_error": "In our tests of r²SCAN on salts of Pb or Bi, without spin–orbit coupling, the static permittivity was typically 17% from the measured one and up to 68% (12 crystals), and no electronic permittivity under 10 was compared with a measurement."}, "notes": ["The indices and the reflectance, at normal incidence, hold well below the gap and above the vibrations, and the polarisability is by Clausius and Mossotti's relation. A single permittivity is a mean over directions, and the single index and the reflectance follow from the mean electronic permittivity. The principal indices are listed lowest first, and the birefringence is their spread.", "Tensors have x along a and y in the plane of a and b, and a Born tensor is that of the atom at its site's listed position, with a row for each direction of the field. An element's sites are numbered in the structure's order.", "The listed frequencies are harmonic, at Γ and transverse, with each degenerate set given once, and a negative one is imaginary. Stability away from Γ wasn't calculated.", "The remaining notes are on the crystal's structure and ground state.", "The gap of an oxide of Zn, Cd, In or tetravalent Sn in r²SCAN is often half the real one."], "caution": "Some of these results are doubtful; see the notes after them.", "structure": {"cell": {"a": 6.022, "b": 13.324, "c": 6.026}, "sites": [["Ba", "4i", 0, 0.3556, 0], ["Ba", "4j", 0, 0.1472, 0.5], ["Bi", "2a", 0, 0, 0], ["In", "2c", 0.5, 0, 0.5], ["O", "4i", 0, 0.1596, 0], ["O", "4j", 0, 0.3395, 0.5], ["O", "8o", 0.2465, 0, 0.2436]], "relaxed_in": "r²SCAN", "starting_structure": "a calculated one, made by putting other elements into a structure from the Materials Project or the Crystallography Open Database and relaxing it with the learned potential PET-OMat"}, "values": {"static_permittivity": 23.7, "electronic_permittivity": 4.4, "ionic_permittivity": 19.3, "refractive_index": 2.1, "principal_refractive_indices": [2.092, 2.097, 2.108], "birefringence": 0.016, "reflectance_below_the_gap": 0.126, "electronic_polarisability_Å3_per_formula_unit": 30.7, "static_permittivity_tensor": [[28.0, 0, 0], [0, 13.9, 0], [0, 0, 29.2]], "electronic_permittivity_tensor": [[4.4, 0, 0], [0, 4.44, 0], [0, 0, 4.38]], "born_charges_e": [{"site": "Ba1", "mean": 2.69, "tensor": [[2.62, 0, 0], [0, 2.97, 0], [0, 0, 2.48]]}, {"site": "Ba2", "mean": 2.66, "tensor": [[2.43, 0, 0], [0, 3.03, 0], [0, 0, 2.53]]}, {"site": "Bi", "mean": 4.54, "tensor": [[4.85, 0, 0], [0, 4.07, 0], [0, 0, 4.7]]}, {"site": "In", "mean": 3.58, "tensor": [[3.87, 0, 0], [0, 2.92, 0], [0, 0, 3.95]]}, {"site": "O1", "mean": -2.33, "tensor": [[-1.96, 0, 0], [0, -3.09, 0], [0, 0, -1.95]]}, {"site": "O2", "mean": -2.46, "tensor": [[-2.19, 0, 0], [0, -3.0, 0], [0, 0, -2.19]]}, {"site": "O3", "mean": -2.31, "tensor": [[-2.63, 0, -0.56], [0, -1.7, 0], [-0.57, 0, -2.6]]}], "infrared_active_frequencies_cm-1": [67, 72, 99, 103, 107, 139, 162, 173, 176, 188, 192, 226, 228, 271, 284, 291, 470, 476, 586, 587], "permittivity_that_each_adds": [2.11, 3.79, 0.03, 2.92, 1.72, 1.37, 0.11, 0.15, 0.44, 1.03, 0.64, 1.3, 1.39, 0.21, 0.11, 1.14, 0.3, 0.18, 0.19, 0.19], "other_optical_frequencies_cm-1": [-21, 53, 84, 84, 107, 116, 125, 151, 152, 198, 203, 228, 298, 304, 337, 433, 505, 511, 664], "highest_polar_longitudinal_frequency_cm-1": 637}, "ground_state": {"method": "r²SCAN", "program": "dft", "energy_above_hull_meV_per_atom": 0, "magnetic_order": "none"}, "notes_on_the_results": {"notes": ["The k-mesh may be coarse for the vibrations. It wasn't refined further, since a small error in their forces would change the static permittivity by under 4%.", "Of the 19.3 that the ions add to the mean permittivity, 3.79 comes from the vibration at 72 cm⁻¹ (kinetic energy 70% Ba and 19% O), 2.92 from that at 103 cm⁻¹ (53% Ba, 22% O, 15% In and 10% Bi) and 2.11 from that at 67 cm⁻¹ (83% Ba).", "The lowest optical vibration's kinetic energy is 58% O and 42% Ba, and the highest one's 100% O.", "The lowest frequency is too near zero to tell whether the crystal would distort, since for such a vibration a real one under 25 cm⁻¹ can't be told from an imaginary one.", "By site, the lowest vibration's kinetic energy is 39% Ba1, 25% O2, 18% O3 and 14% O1.", "The structure's symmetry forbids piezoelectricity."]}, "run_times": {"this_property": ["r²SCAN DFPT Γ-point phonons, permittivity and Born charges with their ground state (14 atoms, 72 k-points, further k-points of its own for the field's response): 38 s on 16 vCPUs (AMD EPYC)."]}}